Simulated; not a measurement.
{"formula": "YMg4Ga2", "space_group": "P4_2/mnm", "property": "orbital make-up of the electronic states", "method": {"name": "r²SCAN, with Löwdin's projections of the states", "program": "our DFT code", "known_error": "In our tests on 61 crystals, our DFT code and VASP agreed within 0.05 eV on a centre and 1 point on a share nine times in ten, but another choice of orbitals often changes a share by 10 to 60% of itself, and typically moves a centre by 0.1 eV, or by 0.3 for an early metal's d and 0.7 for a metal's p."}, "notes": ["Our DFT code projects the states on free atoms' orbitals, made orthogonal by Löwdin's method, and our own script averages over energy, so counts and shares are approximate.", "A shell's centre is the mean energy of the middle 80% of its filled states, over all its element's atoms, and its marks are the means around their 10% and 90% points. Its count includes its share of the bonds, so a formally empty shell has one too.", "Energies are from the Fermi level, and states are counted down to −17 eV. A shell may have gaps between its marks, so its centre is a mean and needn't be a level. Weight in a distant band can pull a mark far out, and the centre too.", "Densities of states are of both spins, and are converged to about 5%, except beside narrow peaks and in dips. Those at the Fermi level are averaged over about 0.1 eV, so beside a steep edge they take in its tail.", "The rest of the states lies in shells that aren't named, such as most elements' outer s, or in no orbital, as between the atoms. Most metals' empty p shells aren't projected on, so their neighbours' counts and shares take in part of that weight.", "The d shell of Y is wide enough to take in part of the neighbours' states, so its weight in the filled states and at the Fermi level can be too high."], "caution": "The crystal's structure or ground state is in some doubt; see the notes after the results.", "structure": {"cell": {"a": 8.351, "c": 4.316}, "sites": [["Y", "2a", 0, 0, 0], ["Mg", "8i", 0.1622, 0.597, 0], ["Ga", "4f", 0.3018, 0.3018, 0]], "relaxed_in": "r²SCAN", "starting_structure": "a calculated one from the Alexandria database"}, "values": {"filled_shells": {"Y 4d": {"electrons_per_atom": 2.2, "centre_eV": -1.66, "lower_mark_eV": -5.6, "upper_mark_eV": -0.2}, "Ga 4s": {"electrons_per_atom": 1.5, "centre_eV": -6.42, "lower_mark_eV": -7.8, "upper_mark_eV": -2.7}, "Ga 4p": {"electrons_per_atom": 3.5, "centre_eV": -2.12, "lower_mark_eV": -4.3, "upper_mark_eV": -0.5}}, "states_at_the_fermi_level_per_eV_per_atom": 0.44, "mean_states_per_eV_per_atom_in_ranges_from_the_fermi_level": {"−1.5 to 0 eV": 0.49, "−0.3 to 0 eV": 0.45, "0 to 0.3 eV": 0.41, "0 to 1.5 eV": 0.36}, "shares_at_the_fermi_level_percent": {"Ga 4p": 35, "Y 4d": 32, "Ga 4s": 2, "the rest": 30}, "states_at_the_fermi_level_per_eV_per_atom_of_its_element": {"Y 4d": 1.0, "Ga 4s": 0.038, "Ga 4p": 0.54}}, "ground_state": {"method": "r²SCAN", "program": "our DFT code", "energy_above_hull_meV_per_atom": 46, "magnetic_order": "none"}, "notes_on_the_results": {"notes": ["Within 1.5 eV of the Fermi level the density of states, per eV and atom and averaged over about 0.1 eV, is highest (0.69) at −1.00 eV. It stays above half of that from −2.48 to +0.28 eV, which reaches beyond those 1.5 eV. Within 1.5 eV of the Fermi level it is lowest (0.25) at +0.70 eV.", "The remaining notes are on the crystal's structure and ground state.", "Another structure of this formula, one from Alexandria in space group Cmmm, lies 18 meV per atom below the crystal."]}, "run_times": {"this_property": ["Our DFT code, r²SCAN single point with density of states (14 atoms, 200 k-points, 960-point k-mesh for the density of states): 14 s on 16 vCPUs (AMD EPYC)."]}}